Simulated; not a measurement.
{"formula": "MnHfTiO6", "space_group": "P4_2nm", "property": "Bader charges", "method": {"name": "r²SCAN+U (U = 1.7 eV on Mn and 1.4 eV on Ti), with Bader's analysis of the density", "program": "our DFT code", "known_error": "In our tests on over 100 crystals, our DFT code's and VASP's mean charges of an element differed by 0.01 e in the median, and by about 0.3 e at most, in perchlorates, where our DFT code's match a calculation with all the electrons."}, "notes": ["A Bader charge is not an oxidation state: in a salt it's usually smaller, and in an alloy it also counts how the atoms share the space.", "Our own script averages the atoms' charges, and gives any maximum of the density on a bond between two like atoms of a non-metal or metalloid to those atoms.", "The values leave out spin–orbit coupling.", "The remaining notes are on the crystal's structure and ground state.", "In our tests on oxides, the gap in r²SCAN with a U missed measured ones by 0.5 eV on average, and was about as often too wide as too narrow.", "r²SCAN+U can choose the wrong magnetic order, or give one to a crystal that really has none."], "structure": {"cell": {"a": 4.616, "c": 9.071}, "sites": [["Mn", "2a", 0, 0, 0], ["Hf", "2a", 0, 0, 0.3322], ["Ti", "2a", 0, 0, 0.666], ["O", "4c", 0.1836, 0.1836, 0.8376], ["O", "4c", 0.1976, 0.1976, 0.1558], ["O", "4c", 0.2052, 0.2052, 0.5078]], "relaxed_in": "r²SCAN+U (U = 1.7 eV on Mn and 1.4 eV on Ti)", "starting_structure": "a calculated one from the Alexandria database"}, "values": {"mean_charges_e": {"Mn": 2.07, "Hf": 2.74, "Ti": 2.42, "O": -1.2}, "mean_basin_volumes_Å3": {"Mn": 6.8, "Hf": 9.8, "Ti": 6.9, "O": 12.2}}, "ground_state": {"method": "r²SCAN+U", "program": "our DFT code", "energy_above_hull_meV_per_atom": 58, "magnetic_order": "antiferromagnetic"}, "run_times": {"this_property": ["Our DFT code, r²SCAN+U single point with Bader charges (36 atoms, 96 k-points, spin-polarised): 87 s on 16 vCPUs (AMD EPYC)."]}}